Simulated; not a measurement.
{"subject": "MgZnO₂ with W on 3.12% of the Zn sites (6.6×10²⁰ cm⁻³)", "series": ["Dopants on 3.12% of the Zn sites of MgZnO₂ (6.6×10²⁰ cm⁻³)", "W on Zn in MgZnO₂"], "host": {"name": "MgZnO₂", "space_group": "Pmc2_1", "conventional_vectors_ang": {"a": [-3.265, 0.0, 0.0], "b": [0.0, 5.614, 0.0], "c": [0.0, 0.0, -5.153]}, "about": "Its lattice was relaxed beforehand in our DFT code, with r²SCAN. It's an ordered model of an alloy whose real crystals are usually disordered.", "conduction_edge_at": "Γ", "valence_edge_at": "Γ"}, "cell": {"about": "One neutral dopant in a periodic cell with the undoped lattice, so the dopants form an ordered array, all of them substitutional, with no pairs, clusters or compensating defects. It doesn't show whether so much can be dissolved, or how much of it would be active in a real sample. In particular, one neutral dopant can't form a negative DX centre by taking another's electron.", "formula": "Mg32Zn31O64W", "nearest_dopants_apart_ang": 12.2, "vectors_ang": [[6.529, 0.0, 10.305], [6.529, 0.0, -10.305], [6.529, 11.228, 0.0]]}, "structure": {"method": "r²SCAN in VASP 6.6.1 (our patched build), on a k-mesh of 3×3×3, through Γ, with our own optimiser. PBEsol first relaxed 7 starts with no symmetry in a cell of 64 atoms: the dopant on its site, with its neighbours moved out or in, with a bond broken in either of two ways, and shaken. r²SCAN then relaxed the lowest few there, each with the symmetry that it nearly had, and the best once more with no symmetry and a bond stretched. That search was repeated in a cell of 32 atoms, where free electrons cost more, and its best form, if new, was tried too. The lowest, and up to five others that might be lower at this concentration, were then relaxed in this cell. A form with less symmetry is taken only if it's lower by about 0.03 eV. In r²SCAN, a dopant whose valence differs from the replaced atom's began with a moment, and unless one is given lost it, or was lower without it. A hybrid's own relaxation, which wasn't run, might trap a carrier that this leaves free.", "known_error": "The search can miss a lower form for a dopant with two or more spare electrons. ", "site": "Zn site, beside 4 O", "point_group": "1", "keeps_the_site's_symmetry": false, "dopant's_move_ang": 0.44, "bonds_ang": ["O 1.816", "O 2.046", "O 2.054", "O 2.191"], "moment_bohr_magnetons": 2.0, "the_replaced_atom's_bonds_ang": ["O 1.972", "O 1.983", "O 1.983", "O 1.991"], "atoms_near_the_dopant_ang": ["W 0.000 0.000 0.000", "O -0.686 -1.360 0.989", "O 0.363 1.990 0.312", "O 0.392 0.272 -1.997", "O 2.009 -0.760 0.432", "Zn -2.677 0.270 -0.280", "Mg -1.299 -0.698 -2.658", "O 0.415 0.191 3.066", "Mg -1.217 -2.853 -0.177", "Zn 0.349 2.035 2.414", "Mg -1.229 -0.847 2.808", "Mg -1.321 2.954 -0.198", "Mg 2.023 -0.751 2.446", "Mg 2.001 -2.692 -0.116", "Mg 1.986 -0.727 -2.669", "Zn 0.353 2.133 -2.741", "Mg 2.015 2.955 -0.184", "O -1.259 -2.616 -2.127", "Zn 3.672 0.167 -0.158", "O -2.966 2.145 0.439", "O 0.425 -3.709 0.434", "O -2.979 0.229 -2.316", "O 1.973 -2.598 -2.087", "O -1.293 3.037 -2.166", "O 3.620 2.040 0.433", "O -2.873 0.153 3.059"], "other_forms": [{"energy_over_it_eV": 0.03, "site": "Zn site, beside 4 O", "point_group": "1", "keeps_the_site's_symmetry": false, "dopant's_move_ang": 0.35, "bonds_ang": ["O 1.939", "O 1.949", "O 1.951", "O 2.251"], "moment_bohr_magnetons": 2.92}, {"energy_over_it_eV": 0.1, "site": "Zn site, beside 4 O", "point_group": "m", "keeps_the_site's_symmetry": true, "dopant's_move_ang": 0.2, "bonds_ang": ["O 1.896", "O 1.965", "O 1.965", "O 2.017", "O 2.154"], "moment_bohr_magnetons": 2.0}], "notes": ["Another site or form lies close, and the other methods might prefer it."]}, "lattice_strain": {"method": "r²SCAN in VASP 6.6.1 (our patched build): the doped cell's stress, less the undoped cell's and corrected for the plane waves' cutoff and the forces left on its atoms, over the host's stiffness. This is the strain that would free the cell, to first order, averaged over the dopant's orientations. It includes the free carriers' own effect. The bands below are at the undoped lattice, and the gap's further change is the undoped host's under this strain, in r²SCAN.", "known_error": "Against measured lattices, for 17 dopants in Si, Ge, diamond, GaAs, GaSb and two oxides, the median error in the strain over the dopants' density was 0.25 Å³, or 9%, with every sign right, which passed our check. In those oxides, Nb's in SrTiO₃ was 1% too large, and Sn's in In₂O₃ 37% too small. It has no layered host.", "mean_linear_strain_percent": 0.157, "by_axis_percent": {"along a": -0.031, "along b": 0.498, "along c": 0.004}, "linear_strain_over_the_dopants'_density_ang3": 2.37, "gap's_further_change_eV": -0.019}, "bands": {"method": "Each method is a self-consistent run in VASP 6.6.1 (our patched build) on the structure above, with a Gaussian smearing of 0.08 eV and no spin–orbit coupling. Our own script unfolds its orbitals by projecting them on the host's Bloch states. A doped cell's band edge is where most of the weight of the host's edge state has gone, so the dopant's own states may lie in the gap beyond it. Where the dopant splits degenerate states, an edge or valley is the mean of those that fold onto one k-point of the cell. Changes are from the same cell with no dopant, and an edge's own shift is against the mean potential at the cores of the host's atoms beyond the dopant's neighbours. A share on an atom is that of the weight within all the atoms' spheres. Carriers count as free where over half of their orbital (or 35%, if that gives a whole number of them) lies on the host's few states nearest the edge, or nearly all on its nearest dozen, and the edge itself holds some. Two filled orbitals that share one such state evenly count as one. The plane waves reach 430 eV, with the PAW files Mg_GW, O_GW, W_sv and Zn_GW. The array folds host states near the conduction edge onto each other, and the dopant's self-consistent potential mixes them. The scattering potential is the root-mean-square matrix element between those that first become nearly level, about 0.78 eV from the edge and 0.56 Å⁻¹ apart, times the cell's volume. Where a second band is nearly level at the same wavevector, the mean includes the element with it too, which may be zero by symmetry. In the Born approximation the rate of scattering between them goes as its square. It isn't a mobility, and says nothing of scattering between other states. It's left out where the dopant mixes them strongly with further levels. Levels are from the doped cell's valence edge, and their ranges are over the k-points that were run. The dopant's own are the states with over a quarter of their weight on it, within the energies that were looked at. For these levels, an edge that isn't well defined is taken as the undoped cell's, aligned by the potential at the cores, or, in a cell with no free carriers or partly filled band, as its lowest empty level, if that is higher.", "known_error": "Which of a dopant's carriers are bound, and its own levels, weren't checked against measurements, and one dopant in a cell can't be a mixture of charge states. Mo on 6.25% of In₂O₃'s In sites has no free electrons here in HSE06, though measured Mo-doped films have 2 to 5×10²⁰ cm⁻³. In our tests on F in ZnO and Al in Si, a cutoff of 620 eV with finer grids moved the meta-GGAs' change of gap, Fermi level and mass by at most 1%. For Al in 54 atoms of Si, a finer k-mesh moved HSE06's by 3%, 1% and under 1%. The array's shape matters. For 147 dopants in two shapes of cell, scaled to one concentration, r²SCAN's change of gap differed by a median of 0.012 eV (28% of it), and for one in ten by over 0.04 eV, or more than its own size. ", "r²SCAN, a meta-GGA": {"k_mesh": "3×3×3, through Γ", "spin": "It was started with a moment, and the array's moments are all parallel. An edge's level is the two spins' mean.", "outcome": "It gives no free carriers.", "moment_bohr_magnetons": {"cell": 2.0, "in_the_dopant's_sphere": 1.4, "in_its_neighbours'": 0.13}, "undoped_gap_eV": 2.659, "conduction_edge": {"note": "It isn't well defined, since the dopant spreads its weight over levels that lie well apart.", "split_in_the_minority_spin_between": [{"shift_eV": -0.622, "weight_percent": 38}, {"shift_eV": 0.325, "weight_percent": 59}]}, "valence_edge": {"shift_eV": -0.023, "weight_kept_percent": 90, "on_the_dopant_percent": 0.0, "split_in_the_majority_spin_between": [{"shift_eV": -0.062, "weight_percent": 33}, {"shift_eV": 0.004, "weight_percent": 56}], "minority_spin_over_majority_eV": 0.001}, "gap_between_the_cell's_filled_and_empty_bands_at_the_k_points_run_eV": 0.527, "conduction_band_at_the_level_that_one_electron_for_each_dopant_would_reach": {"slope_over_the_undoped_band's": 0.81, "with_only_the_seven_nearest_put_down_to_the_array": 0.81, "with_the_array's_own_slowing": 0.73, "weight_kept_percent": 72, "on_the_dopant_percent": 15.0, "mostly_in_its_shell": "d", "on_the_replaced_atom_when_undoped_percent": 1.0}, "impurity_bands_in_the_gap": [{"spin": "majority", "mean_eV": 1.86, "range_eV": [1.73, 1.96], "filled_percent": 100, "on_the_dopant_percent": 54, "on_its_neighbours_percent": 18, "can_hold_electrons": 2}, {"spin": "minority", "mean_eV": 2.22, "range_eV": [2.06, 2.27], "filled_percent": 100, "on_the_dopant_percent": 24, "on_its_neighbours_percent": 16, "can_hold_electrons": 1}, {"spin": "majority", "mean_eV": 2.46, "range_eV": [2.46, 2.47], "filled_percent": 100, "on_the_dopant_percent": 67, "on_its_neighbours_percent": 16, "can_hold_electrons": 1}], "dopant's_own_levels": [{"shell": "d", "lies": "in the gap", "spin": "majority", "mean_eV": 1.85, "range_eV": [1.73, 1.96], "filled_percent": 100, "on_the_dopant_percent": 57}, {"shell": "d", "lies": "in the gap", "spin": "majority", "mean_eV": 2.46, "range_eV": [2.46, 2.47], "filled_percent": 100, "on_the_dopant_percent": 67}, {"shell": "d", "lies": "in the conduction band", "spin": "majority", "mean_eV": 3.62, "range_eV": [3.53, 3.67], "filled_percent": 0, "on_the_dopant_percent": 70}, {"shell": "d", "lies": "in the conduction band", "spin": "minority", "mean_eV": 4.2, "range_eV": [3.92, 4.51], "filled_percent": 0, "on_the_dopant_percent": 61}, {"shell": "d", "lies": "in the conduction band", "spin": "majority", "mean_eV": 4.8, "range_eV": [4.61, 5.02], "filled_percent": 0, "on_the_dopant_percent": 41}, {"shell": "d", "lies": "in the conduction band", "spin": "minority", "mean_eV": 5.46, "range_eV": [5.25, 5.67], "filled_percent": 0, "on_the_dopant_percent": 37}], "energies_looked_at_eV": [-1.2, 6.5]}, "TASK, a meta-GGA made for band gaps": {"k_mesh": "3×3×3, through Γ", "spin": "It was started with a moment, and the array's moments are all parallel. An edge's level is the two spins' mean.", "outcome": "It gives no free carriers.", "moment_bohr_magnetons": {"cell": 2.0, "in_the_dopant's_sphere": 1.55, "in_its_neighbours'": 0.03}, "undoped_gap_eV": 3.782, "gap_change_eV": 0.195, "conduction_edge": {"shift_eV": 0.171, "weight_kept_percent": 52, "on_the_dopant_percent": 26.0, "split_in_the_majority_spin_between": [{"shift_eV": -1.741, "weight_percent": 10}, {"shift_eV": 0.154, "weight_percent": 52}, {"shift_eV": 0.275, "weight_percent": 31}], "minority_spin_over_majority_eV": 0.034}, "valence_edge": {"shift_eV": -0.024, "weight_kept_percent": 91, "on_the_dopant_percent": 0.0, "split_in_the_majority_spin_between": [{"shift_eV": -0.058, "weight_percent": 37}, {"shift_eV": 0.004, "weight_percent": 53}], "minority_spin_over_majority_eV": 0.001}, "gap_between_the_cell's_filled_and_empty_bands_at_the_k_points_run_eV": 1.351, "conduction_band_at_the_level_that_one_electron_for_each_dopant_would_reach": {"slope_over_the_undoped_band's": 0.9, "with_only_the_seven_nearest_put_down_to_the_array": 0.9, "with_the_array's_own_slowing": 0.83, "weight_kept_percent": 87, "on_the_dopant_percent": 6.3, "mostly_in_its_shell": "d", "on_the_replaced_atom_when_undoped_percent": 1.1}, "scattering_potential_for_electrons_eV_ang3": 150.0, "impurity_bands_in_the_gap": [{"spin": "majority", "mean_eV": 2.02, "range_eV": [1.92, 2.13], "filled_percent": 100, "on_the_dopant_percent": 55, "on_its_neighbours_percent": 20, "can_hold_electrons": 2}, {"spin": "minority", "mean_eV": 2.54, "range_eV": [2.47, 2.57], "filled_percent": 100, "on_the_dopant_percent": 25, "on_its_neighbours_percent": 16, "can_hold_electrons": 1}, {"spin": "majority", "mean_eV": 2.6, "range_eV": [2.6, 2.61], "filled_percent": 100, "on_the_dopant_percent": 68, "on_its_neighbours_percent": 17, "can_hold_electrons": 1}], "dopant's_own_levels": [{"shell": "d", "lies": "in the gap", "spin": "majority", "mean_eV": 2.0, "range_eV": [1.92, 2.13], "filled_percent": 100, "on_the_dopant_percent": 58}, {"shell": "d", "lies": "in the gap", "spin": "majority", "mean_eV": 2.6, "range_eV": [2.6, 2.61], "filled_percent": 100, "on_the_dopant_percent": 68}, {"shell": "d", "lies": "in the conduction band", "spin": "majority", "mean_eV": 4.02, "range_eV": [3.96, 4.08], "filled_percent": 0, "on_the_dopant_percent": 74}, {"shell": "d", "lies": "in the conduction band", "spin": "majority", "mean_eV": 5.12, "range_eV": [4.98, 5.29], "filled_percent": 0, "on_the_dopant_percent": 51}, {"shell": "d", "lies": "in the conduction band", "spin": "minority", "mean_eV": 5.14, "range_eV": [4.74, 5.76], "filled_percent": 0, "on_the_dopant_percent": 62}, {"shell": "d", "lies": "in the conduction band", "spin": "minority", "mean_eV": 6.46, "range_eV": [6.23, 6.67], "filled_percent": 0, "on_the_dopant_percent": 40}], "energies_looked_at_eV": [-1.2, 7.5], "notes": ["The cell's own gap is narrower than that between these edges, since other states lie between them."]}, "LAK, a meta-GGA made for gaps and bonding": {"k_mesh": "3×3×3, through Γ", "spin": "It was started with a moment, and the array's moments are all parallel. An edge's level is the two spins' mean.", "outcome": "It gives no free carriers.", "moment_bohr_magnetons": {"cell": 2.0, "in_the_dopant's_sphere": 1.46, "in_its_neighbours'": 0.12}, "undoped_gap_eV": 2.854, "conduction_edge": {"note": "It isn't well defined, since the dopant spreads its weight over levels that lie well apart.", "split_in_the_minority_spin_between": [{"shift_eV": -0.721, "weight_percent": 32}, {"shift_eV": 0.29, "weight_percent": 65}]}, "valence_edge": {"shift_eV": -0.023, "weight_kept_percent": 91, "on_the_dopant_percent": 0.0, "split_in_the_majority_spin_between": [{"shift_eV": -0.06, "weight_percent": 36}, {"shift_eV": 0.005, "weight_percent": 54}], "minority_spin_over_majority_eV": 0.002}, "gap_between_the_cell's_filled_and_empty_bands_at_the_k_points_run_eV": 0.746, "conduction_band_at_the_level_that_one_electron_for_each_dopant_would_reach": {"slope_over_the_undoped_band's": 0.8, "with_only_the_seven_nearest_put_down_to_the_array": 0.8, "with_the_array's_own_slowing": 0.72, "weight_kept_percent": 71, "on_the_dopant_percent": 16.0, "mostly_in_its_shell": "d", "on_the_replaced_atom_when_undoped_percent": 1.0}, "impurity_bands_in_the_gap": [{"spin": "majority", "mean_eV": 1.83, "range_eV": [1.72, 1.96], "filled_percent": 100, "on_the_dopant_percent": 55, "on_its_neighbours_percent": 19, "can_hold_electrons": 2}, {"spin": "minority", "mean_eV": 2.29, "range_eV": [2.16, 2.33], "filled_percent": 100, "on_the_dopant_percent": 24, "on_its_neighbours_percent": 16, "can_hold_electrons": 1}, {"spin": "majority", "mean_eV": 2.41, "range_eV": [2.4, 2.42], "filled_percent": 100, "on_the_dopant_percent": 67, "on_its_neighbours_percent": 16, "can_hold_electrons": 1}], "dopant's_own_levels": [{"shell": "d", "lies": "in the gap", "spin": "majority", "mean_eV": 1.8, "range_eV": [1.72, 1.96], "filled_percent": 100, "on_the_dopant_percent": 61}, {"shell": "d", "lies": "in the gap", "spin": "majority", "mean_eV": 2.41, "range_eV": [2.4, 2.42], "filled_percent": 100, "on_the_dopant_percent": 67}, {"shell": "d", "lies": "in the conduction band", "spin": "majority", "mean_eV": 3.79, "range_eV": [3.72, 3.83], "filled_percent": 0, "on_the_dopant_percent": 70}, {"shell": "d", "lies": "in the conduction band", "spin": "minority", "mean_eV": 4.57, "range_eV": [4.17, 5.04], "filled_percent": 0, "on_the_dopant_percent": 59}, {"shell": "d", "lies": "in the conduction band", "spin": "majority", "mean_eV": 4.97, "range_eV": [4.72, 5.2], "filled_percent": 0, "on_the_dopant_percent": 41}, {"shell": "d", "lies": "in the conduction band", "spin": "minority", "mean_eV": 5.67, "range_eV": [5.45, 5.87], "filled_percent": 0, "on_the_dopant_percent": 38}], "energies_looked_at_eV": [-1.2, 6.7]}, "no_result": {"HSE06": "It wasn't run in this cell."}, "agreement": "The methods agree on the number of free carriers."}, "run_times": ["PBEsol relaxation of a doped cell in VASP, 14 runs (32 to 64 atoms): 119 to 2,028 s each on 8 vCPUs (AMD EPYC, Intel Xeon).", "r²SCAN relaxation of a doped cell in VASP, 15 runs (32 to 128 atoms): 1,332 to 17,735 s each on 32 vCPUs (AMD EPYC, Intel Xeon).", "r²SCAN bands of the doped cell in VASP (128 atoms): 6,124 s on 32 vCPUs (AMD EPYC).", "r²SCAN bands of the undoped cell in VASP (128 atoms): 1,549 s on 32 vCPUs (Intel Xeon).", "TASK bands of the doped cell in VASP (128 atoms): 5,561 s on 32 vCPUs (Intel Xeon).", "TASK bands of the undoped cell in VASP (128 atoms): 2,037 s on 32 vCPUs (AMD EPYC).", "LAK bands of the doped cell in VASP (128 atoms): 4,241 s on 32 vCPUs (AMD EPYC).", "LAK bands of the undoped cell in VASP (128 atoms): 1,264 s on 32 vCPUs (AMD EPYC).", "r²SCAN stress of the doped cell in VASP (128 atoms): 7,362 s on 32 vCPUs (AMD EPYC).", "r²SCAN stress of the undoped cell in VASP (128 atoms): 3,729 s on 32 vCPUs (AMD EPYC)."]}